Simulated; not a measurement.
{"formula": "NiPt8Cu2", "space_group": "C2/m", "property": "orbital make-up of the electronic states", "method": {"name": "r²SCAN, with Löwdin's projections of the states", "program": "our DFT code", "known_error": "In our tests on 61 crystals, our DFT code and VASP agreed within 0.05 eV on a centre and 1 point on a share nine times in ten, but another choice of orbitals often changes a share by 10 to 60% of itself, and typically moves a centre by 0.1 eV, or by 0.3 for an early metal's d and 0.7 for a metal's p."}, "notes": ["Our DFT code projects the states on free atoms' orbitals, made orthogonal by Löwdin's method, and our own script averages over energy, so counts and shares are approximate.", "A shell's centre is the mean energy of the middle 80% of its filled states, over all its element's atoms, and its marks are the means around their 10% and 90% points. Its count includes its share of the bonds, so a formally empty shell has one too.", "Energies are from the Fermi level, and states are counted down to −12 eV. A shell may have gaps between its marks, so its centre is a mean and needn't be a level. Weight in a distant band can pull a mark far out, and the centre too.", "Densities of states are of both spins, and are converged to about 5%, except beside narrow peaks and in dips. Those at the Fermi level are averaged over about 0.1 eV, so beside a steep edge they take in its tail.", "The rest of the states lies in shells that aren't named, such as most elements' outer s, or in no orbital, as between the atoms. Most metals' empty p shells aren't projected on, so their neighbours' counts and shares take in part of that weight.", "These states are calculated without spin–orbit coupling, which would split Pt 5d.", "The remaining notes are on the crystal's structure and ground state.", "r²SCAN can give a metal moments that are too large, or that the real one lacks, and can choose the wrong order."], "caution": "The crystal's structure or ground state is in some doubt; see the notes after the results.", "values": {"filled_shells": {"Ni 3d": {"electrons_per_atom": 8.6, "centre_eV": -2.28, "lower_mark_eV": -4.5, "upper_mark_eV": -0.7}, "Pt 5d": {"electrons_per_atom": 9.0, "centre_eV": -3.43, "lower_mark_eV": -6.0, "upper_mark_eV": -0.7}, "Cu 3d": {"electrons_per_atom": 9.7, "centre_eV": -2.33, "lower_mark_eV": -4.1, "upper_mark_eV": -1.0}}, "states_at_the_fermi_level_per_eV_per_atom": 0.97, "mean_states_per_eV_per_atom_in_ranges_from_the_fermi_level": {"−1.5 to 0 eV": 1.4, "−0.3 to 0 eV": 1.07, "0 to 0.3 eV": 0.79, "0 to 1.5 eV": 0.5}, "shares_at_the_fermi_level_percent": {"Pt 5d": 76, "Ni 3d": 10, "Cu 3d": 7, "the rest": 7}, "states_at_the_fermi_level_per_eV_per_atom_of_its_element": {"Ni 3d": 1.07, "Pt 5d": 1.02, "Cu 3d": 0.36}}, "structure": {"cell": {"a": 13.882, "b": 3.872, "c": 6.099, "beta": 105.66}, "sites": [["Ni", "2a", 0, 0, 0], ["Pt", "4i", 0.0942, 0, 0.4451], ["Pt", "4i", 0.182, 0, 0.9122], ["Pt", "4i", 0.3638, 0, 0.8155], ["Pt", "4i", 0.4521, 0, 0.2736], ["Cu", "4i", 0.2728, 0, 0.3668]], "relaxed_in": "r²SCAN", "starting_structure": "a calculated one from the Alexandria database"}, "ground_state": {"method": "r²SCAN", "program": "our DFT code", "energy_above_hull_meV_per_atom": 38, "magnetic_order": "ferromagnetic", "kind_of_order_is_decided_in_this_method": false}, "notes_on_the_results": {"notes": ["Within 1.5 eV of the Fermi level the density of states, per eV and atom and averaged over about 0.1 eV, is highest (1.64) at −1.10 eV. Within 1.5 eV of the Fermi level it is lowest (0.29) at +1.00 eV.", "The remaining notes are on the crystal's structure and ground state.", "The magnetic order is undecided, since the lowest states are too close to rank with confidence."]}, "run_times": {"this_property": ["Our DFT code, r²SCAN single point with density of states (11 atoms, 600 k-points, 3,564-point k-mesh for the density of states, spin-polarised): 3.5 min on 16 vCPUs (AMD EPYC)."]}}